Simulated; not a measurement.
{"formula": "Ti4Nb3", "space_group": "P2_1/m", "property": "magnetic moments under pressure", "method": {"name": "r²SCAN, from cells of slightly less and more volume with the shape and atoms relaxed, at 0 K", "program": "dft", "known_error": "In our tests of r²SCAN on three strongly magnetic metals, the net moment's fall with pressure was within 12% of the measured one in two of them, but three times too small in YFe₂, and in 29 crystals whose d ln m/d ln V was 1 or more, another meta-GGA found no magnetic order in half, and typically differed by a factor of two in the rest."}, "notes": ["The remaining notes are on the crystal's structure and ground state.", "r²SCAN can give a metal moments that are too large, or that the real one lacks, and can choose the wrong order."], "caution": "The crystal's structure or ground state is in some doubt; see the notes after the results.", "values": {"log_moment_slope_with_log_volume": 3.79, "hydrostatic_bulk_modulus_GPa": 125}, "structure": {"cell": {"a": 7.349, "b": 4.477, "c": 8.149, "beta": 112.81}, "sites": [["Ti", "2e", 0.0835, 0.25, 0.1059], ["Ti", "2e", 0.2203, 0.25, 0.8196], ["Ti", "2e", 0.654, 0.25, 0.9584], ["Ti", "2e", 0.9386, 0.25, 0.3885], ["Nb", "2e", 0.3572, 0.25, 0.5381], ["Nb", "2e", 0.5067, 0.25, 0.254], ["Nb", "2e", 0.7946, 0.25, 0.6729]], "relaxed_in": "r²SCAN", "starting_structure": "a calculated one from the Open Quantum Materials Database"}, "ground_state": {"method": "r²SCAN", "program": "dft", "energy_above_hull_meV_per_atom": 53, "magnetic_order": "antiferromagnetic", "kind_of_order_is_decided_in_this_method": false}, "notes_on_the_results": {"notes": ["With 2% less and more volume (steps of 0.02 in ln V), and the shape and atoms relaxed, in the same magnetic order, the pressure changes by +2.61 and −2.41 GPa, which is a bulk modulus of 125 GPa. Each 1% of volume changes a by 0.37%, b by 0.30% and c by 0.35%, and the angles too.", "The integral of the spin density's size, which is 0.54 μB per atom, changes by −7.47% when squeezed and by +7.69% when stretched, so d ln m/d ln V is 3.79.", "The remaining notes are on the crystal's structure and ground state.", "The magnetic order is undecided, since the lowest states are too close to rank with confidence."]}, "run_times": {"this_property": ["r²SCAN relaxation in a fixed cell, 9 runs (28 atoms, 192 k-points, spin-polarised): from 69 s (2 steps) to 8.3 min (5 steps) on 16 vCPUs, summing to 32 min."]}}